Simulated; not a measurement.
{"formula": "Cd2Mn3O8", "space_group": "C2/m", "property": "refractive index and optical absorption", "method": {"name": "r²SCAN+U by independent particles, moved to HSE06's gap, without excitons, local fields, phonons or spin–orbit coupling", "program": "dft", "known_error": "We have no test on magnets, and in our tests on 54 other crystals with direct gaps over 1.2 eV, it missed the refractive index measured below the gap by 3% on average."}, "notes": ["In a magnet one shift for all transitions is crude, and those within an ion's own shell, which colour many such crystals, are missing.", "The onsets share the error of HSE06's gap. In our tests on 44 magnetic insulators of 3d metals, HSE06 missed the measured gap, mostly an edge of absorption, by 0.7 eV on average, and was usually too wide.", "Coordinates of k are in the reciprocal axes of the conventional cell.", "The remaining notes are on the crystal's structure and ground state.", "In our tests on oxides, the gap in r²SCAN with a U missed measured ones by 0.5 eV on average, and was about as often too wide as too narrow.", "r²SCAN+U can choose the wrong magnetic order, or give one to a crystal that really has none."], "caution": "The crystal's structure or ground state is in some doubt; see the notes after the results.", "structure": {"cell": {"a": 10.789, "b": 5.817, "c": 4.944, "beta": 109.08}, "sites": [["Cd", "4i", 0.2789, 0, 0.8394], ["Mn", "2a", 0, 0, 0], ["Mn", "4h", 0, 0.2585, 0.5], ["O", "4i", 0.0973, 0, 0.4013], ["O", "4i", 0.3966, 0, 0.5483], ["O", "8j", 0.1027, 0.2225, 0.8891]], "relaxed_in": "r²SCAN+U (U = 1.7 eV on Mn)", "starting_structure": "a measured one from the Crystallography Open Database"}, "values": {"refractive_index_at_long_wavelengths": 2.35, "electronic_permittivity": 5.5, "refractive_index_at_589_nm": 2.47, "refractive_index_at_589_nm_by_polarisation": {"nearly perpendicular to the bc plane": 2.36, "along b": 2.52, "at 6° from c": 2.53}, "birefringence_at_long_wavelengths": 0.133, "birefringence_at_589_nm": 0.165, "abbe_number": 14, "onset_of_direct_absorption_at_1_per_μm_eV": 3.22, "onset_above_band_gap_eV": 0.21, "onset_of_direct_absorption_at_10_per_μm_eV": 3.63, "direct_absorption_at_589_nm_per_μm": 0, "efficiency_of_an_ideal_solar_cell_0.5_μm_thick_by_direct_absorption_percent": 2.7}, "ground_state": {"method": "r²SCAN+U", "program": "dft", "energy_above_hull_meV_per_atom": 0, "magnetic_order": "ferromagnetic", "kind_of_order_is_decided_in_this_method": false}, "notes_on_the_results": {"notes": ["Every transition is moved up by 1.21 eV, which makes the least direct gap 3.04 eV, as in HSE06. The band gap in HSE06 is 3.01 eV, and without phonons nothing is absorbed between the two.", "The transition across r²SCAN+U's least direct gap, at a point near k = (0.25, 0, −0.39), is weak: its Kane energy 2|p|²/m is 0.06 eV, as a mean over polarisations. The first transition at that point whose mean Kane energy is 1 eV or more lies 2.23 eV higher.", "Some polarisation reaches 1 per μm at 3.14 eV, and at 3.52 eV all of them do, a spread of 0.39 eV. The first polarisation lies along b and the last along a, 90° apart.", "Up to 10 eV, the mean ε₂, smoothed, has a peak of 8.3 at 5.1 eV.", "Sunlight (AM1.5G) offers 1.8 mA/cm² above the band gap of 3.01 eV, of which a film 500 nm thick on a mirror, with no reflection at its front, absorbs 1.1. With only the radiative loss of a perfect absorber with that gap, a film's efficiency would be 2.7%.", "The remaining notes are on the crystal's structure and ground state.", "The magnetic order is undecided, since the lowest states are too close to rank with confidence.", "The gap depends on the order: in r²SCAN+U and on the same k-points, another state, with opposed spins and no net moment, has a gap that is 0.27 eV wider."]}, "run_times": {"this_property": ["HSE06 single point with band energies (13 atoms, 48 k-points, bands at 7 k-points, spin-polarised): 39 s on 16 vCPUs (AMD EPYC).", "r²SCAN+U single point with independent-particle optics, 2 runs (13 atoms, 288 k-points, spin-polarised): 29 s (1 k-point for the optics, 34 empty bands) and 7.2 min (50 empty bands) on 16 vCPUs (AMD EPYC).", "Together these used 2.2 vCPU-hours."]}}